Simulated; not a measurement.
{"reaction": "Cr(PF3)6 → Cr(PF3)5 + PF3", "what": "Loss of PF3 from hexakis(trifluorophosphine)chromium as a neutral molecule, in the gas", "ligands": {"PF3": "trifluorophosphine"}, "about": "Each species is calculated as one uncharged molecule in vacuum, in its lowest form found, whatever its form in a real solid, liquid or vapour. Molecules are chosen to fill series, and some have never been made.", "series": ["Loss of PF3 from M(PF3)6 as a neutral molecule, in the gas", "Loss of PF3 from Cr(PF3)ₙ as a neutral molecule, in the gas"], "method": {"program": "The DFT code, in Gaussian basis sets, with all electrons and scalar relativity (X2C).", "structures": "Shapes, conformers and spins were searched with the learned potential OrbMol-v2. The lowest few of each spin were then relaxed in PBE0-D3(BJ), which also gave the harmonic vibrations. That used x2c-TZVPPall on C and H, and the energies' basis on other atoms.", "energies": "Single points on those structures, each with a search for lower electronic states, in x2c-TZVPPall (quadruple zeta from K on) with added diffuse functions, and with no counterpoise correction. Open shells are unrestricted, and so is a singlet where that lowers it. Each species has the spin that is lowest in ωB97M-V, which is the main method. ωB97M(2) is a double hybrid. Its second-order term can fail badly for a partly filled d shell, above all in the first row.", "thermal_terms": "An ideal gas at 1 bar, of rigid rotors with PBE0-D3(BJ)'s unscaled harmonic vibrations. The entropy of modes under about 100 cm⁻¹ is damped by Grimme's formula. Only one conformer counts, so entropies and free energies of floppy molecules are rough. All the methods share these terms, and the spin–orbit shift.", "charges_and_bond_orders": "Intrinsic charges and spin populations come from the DFT code's own form of intrinsic atomic orbitals, and bond orders are Wiberg–Mayer indices in similar orbitals.", "spin_orbit_coupling": "Only degenerate radicals' first-order lowering is counted, from their PBE0 orbitals, or for a free atom from the DFT code's built-in PBE atom."}, "check_against_measurements": "On 25 measured binding enthalpies of neutral ligands (mostly CO on transition metals, and amines and ethers on group 13), ωB97M-V is off by a mean of 13 kJ/mol (12%), and misses the marks that were set beforehand. Its changes between like molecules are 52% off, and 23 of the 27 clear ones have the right sign. The other methods' mean errors are PBE0-D3(BJ) 14% (a miss), r²SCAN-D4 17% (a miss), ωB97M(2) 27% (a miss), CCSD(T) 9.9% on 18. CCSD(T)'s leaves out 2 cases with a free Cu atom or opposed spins, withheld by a rule made after this check showed that such values can be far off.", "check_of_the_search": "Of 139 random reactions that were searched again, with 2.5 times the effort and other random starts, 0 of 263 species and 2 of 32 saddles came out over 4 kJ/mol lower. The largest fall in a barrier was 41 kJ/mol (13%). The reaction enthalpies moved by a mean of 0.1 kJ/mol (0.04%). That leaves out 1 whose repeat hadn't ended.", "products_less_reactants": {"enthalpy_at_298_K_kJ_per_mol": {"ωB97M-V": 188.4, "PBE0-D3(BJ)": 202.4, "r²SCAN-D4": 206.8, "ωB97M(2)": 227.1}, "agreement": "The 4 values agree on its sign. They span 39 kJ/mol, or 20% of ωB97M-V's.", "its_parts_kJ_per_mol": {"ωB97M-V electronic energy": 196.5, "spin–orbit shift": 0.0, "PBE0-D3(BJ) zero-point energy": -9.8, "heating to 298 K": 1.8}, "PBE0-D3(BJ)_entropy_at_298_K_J_per_mol_K": 230, "ωB97M-V_Gibbs_energy_at_1_bar_kJ_per_mol": {"298 K": 120, "500 K": 73, "700 K": 26}, "D3(BJ)_dispersion's_part_of_PBE0's_value_kJ_per_mol": 34.8}, "the_broken_bond_in_PBE0-D3(BJ)": {"ligand": "PF3", "distances_Å": {"Cr–P": 2.191}, "bond_order": 0.72, "relaxed_force_constant_N_per_m": 201, "ligand's_intrinsic_charge_e": 0.07, "ligand's_Bader_charge_e": -0.09, "electronic_energy_to_part_the_unrelaxed_fragments_kJ_per_mol": 225, "their_relaxation_afterwards_kJ_per_mol": {"the rest": -14, "the ligand": -1}}, "repeat_with_ωB97M-V's_structures": {"reaction": {"enthalpy_at_298_K_kJ_per_mol": {"ωB97M-V": 187.9, "PBE0-D3(BJ)": 202.8, "r²SCAN-D4": 207.4, "ωB97M(2)": 227.5}, "change_from_the_first_kJ_per_mol": {"ωB97M-V electronic energy": -0.5, "zero-point energy": 0.1}}}, "ceilings_on_the_rate": {"method": "A rough ceiling, as no path was searched: the equilibrium constant, times the rate at which the two products would rejoin if every collision of hard spheres 5 Å across did so, and at most kT/h. A barrier to rejoining, a change of spin or the need to line up makes the real rate lower, perhaps by powers of ten. It's the forward rate alone, in the high-pressure limit, so a small molecule at a reactor's pressure can be far slower, and a surface far faster. The rates aren't checked against measurements, and an error of 10 kJ/mol changes one 8-fold at 300 °C. The methods share their entropies, whose error can be tenfold too, and isn't in the spread.", "200 °C": {"log10_of_the_rate_per_s": {"ωB97M-V": 0.9, "PBE0-D3(BJ)": -0.6, "r²SCAN-D4": -1.1, "ωB97M(2)": -3.3}, "spread_across_methods_in_powers_of_ten": 4.3, "in_ωB97M-V": {"set_by": "the products' parting", "ΔH_kJ_per_mol": 186, "log10_of_the_prefactor_of_exp(−ΔH/RT)_per_s": 21.5}}, "300 °C": {"log10_of_the_rate_per_s": {"ωB97M-V": 4.6, "PBE0-D3(BJ)": 3.3, "r²SCAN-D4": 2.9, "ωB97M(2)": 1.0}, "spread_across_methods_in_powers_of_ten": 3.5, "in_ωB97M-V": {"set_by": "the products' parting", "ΔH_kJ_per_mol": 185, "log10_of_the_prefactor_of_exp(−ΔH/RT)_per_s": 21.4}}, "400 °C": {"log10_of_the_rate_per_s": {"ωB97M-V": 7.1, "PBE0-D3(BJ)": 6.0, "r²SCAN-D4": 5.6, "ωB97M(2)": 4.1}, "spread_across_methods_in_powers_of_ten": 3.0, "in_ωB97M-V": {"set_by": "the products' parting", "ΔH_kJ_per_mol": 184, "log10_of_the_prefactor_of_exp(−ΔH/RT)_per_s": 21.3}}}, "species": [{"species": "Cr(PF3)6", "name": "hexakis(trifluorophosphine)chromium", "formula": "CrF18P6", "spin": "singlet", "spins_tried": ["singlet", "triplet", "quintet"], "starts_relaxed": {"by the learned potential": 28, "by DFT, until clearly higher": 3}, "in_PBE0-D3(BJ)": {"bonds_to_the_centre": [{"ligand": "PF3", "count": 6, "distances_Å": {"Cr–P": 2.191}, "bond_order": 0.72, "relaxed_force_constant_N_per_m": 201, "ligand's_intrinsic_charge_e": 0.07}], "angles_degrees": {"P–Cr–P": [87, 89, 95, 174]}, "centre's_charge_e": {"intrinsic": -0.45, "Bader": 0.54}, "dipole_moment_D": 0.0, "highest_filled_level_eV": -8.07, "orbital_gap_eV": 7.11, "zero_point_energy_kJ_per_mol": 177.2, "entropy_at_298_K_J_per_mol_K": 739, "strongest_harmonic_infrared_bands_[cm⁻¹,km/mol]": [[552, 768], [854, 657], [872, 246], [905, 490], [923, 2810]], "atoms_Å": "Cr 0.000 0.000 0.000; F 1.697 -2.352 1.509; P 0.410 -2.042 0.682; F -0.615 -2.712 1.653; F 0.525 -3.220 -0.328; F 0.200 1.969 2.559; P -0.365 0.594 2.078; F -1.813 0.775 2.621; F 0.190 -0.271 3.253; F -1.888 2.625 0.114; P -0.600 2.035 -0.548; F 0.335 3.250 -0.278; F -0.963 2.378 -2.027; F 1.272 -1.672 -2.518; P 0.485 -0.396 -2.100; F 1.375 0.643 -2.857; F -0.652 -0.495 -3.166; F -2.251 -2.040 -1.111; P -2.050 -0.678 -0.372; F -3.012 0.172 -1.260; F -3.036 -0.943 0.803; F 2.718 1.811 -0.299; P 2.121 0.486 0.260; F 3.178 -0.485 -0.358; F 2.740 0.568 1.691"}}, {"species": "Cr(PF3)5", "name": "pentakis(trifluorophosphine)chromium", "formula": "CrF15P5", "spin": "singlet", "spins_tried": ["singlet", "triplet", "quintet"], "electronic_energies_of_other_low_spins_over_this_one_kJ_per_mol": {"triplet": {"ωB97M-V": 37.8, "PBE0-D3(BJ)": 31.3, "r²SCAN-D4": 41.5, "ωB97M(2)": 73.9}}, "starts_relaxed": {"by the learned potential": 42, "by DFT, until clearly higher": 6}, "in_PBE0-D3(BJ)": {"bonds_to_the_centre": [{"ligand": "PF3", "count": 4, "distances_Å": {"Cr–P": 2.2}, "bond_order": 0.72, "relaxed_force_constant_N_per_m": 175, "ligand's_intrinsic_charge_e": 0.07}, {"ligand": "PF3", "count": 1, "distances_Å": {"Cr–P": 2.135}, "bond_order": 0.96, "relaxed_force_constant_N_per_m": 237, "ligand's_intrinsic_charge_e": 0.0}], "angles_degrees": {"P–Cr–P": [89, 90, 91, 92, 93, 94, 175]}, "centre's_charge_e": {"intrinsic": -0.27, "Bader": 0.62}, "dipole_moment_D": 1.57, "highest_filled_level_eV": -7.64, "orbital_gap_eV": 4.03, "zero_point_energy_kJ_per_mol": 144.9, "entropy_at_298_K_J_per_mol_K": 695, "strongest_harmonic_infrared_bands_[cm⁻¹,km/mol]": [[530, 673], [847, 574], [858, 610], [902, 640], [919, 1602]], "atoms_Å": "Cr 0.000 0.000 0.000; F 3.109 0.692 -0.897; P 1.962 0.987 0.118; F 2.778 0.736 1.430; F 2.070 2.538 0.068; F -2.475 -1.773 -1.233; P -1.903 -1.098 0.046; F -3.235 -0.431 0.506; F -1.945 -2.339 1.000; F -0.005 -2.534 -2.130; P 0.861 -1.491 -1.361; F 1.883 -2.498 -0.733; F 1.713 -1.030 -2.581; F 0.448 1.932 -2.537; P -0.622 1.222 -1.636; F -1.464 0.607 -2.808; F -1.528 2.480 -1.401; F -0.711 0.879 2.994; P -0.760 1.402 1.519; F -2.230 1.906 1.498; F -0.098 2.792 1.763"}}, {"species": "PF3", "name": "phosphorus trifluoride", "formula": "F3P", "smiles": "FP(F)F", "spin": "singlet"}], "run_times": ["search over shapes, conformers and spins, with the learned potential OrbMol-v2, 3 runs (4 to 25 atoms): 13 to 178 s each on 4 vCPUs (AMD EPYC).", "PBE0-D3(BJ) relaxations and vibrations, in the DFT code, 2 runs (21 to 25 atoms): 2,550 to 14,007 s each on 16 vCPUs (AMD EPYC).", "single points in four functionals, with PBE0's charges and bond orders, in the DFT code, 5 runs (21 to 25 atoms): 436 to 1,127 s each on 16 vCPUs (AMD EPYC, Intel Xeon).", "PBE0-D3(BJ) relaxations and vibrations, in the DFT code (4 atoms): 23 s on 4 vCPUs (AMD EPYC).", "single points in four functionals, with PBE0's charges and bond orders, in the DFT code, 2 runs (4 atoms): 13 to 15 s each on 4 vCPUs (AMD EPYC).", "PBE0-D3(BJ) single points of the two unrelaxed fragments, in the DFT code (21 atoms): 170 s on 16 vCPUs (AMD EPYC).", "ωB97M-V relaxation and vibrations, in the DFT code, 2 runs (21 to 25 atoms): 831 to 994 s each on 32 vCPUs (AMD EPYC).", "ωB97M-V relaxation and vibrations, in the DFT code (4 atoms): 34 s on 4 vCPUs (AMD EPYC)."]}